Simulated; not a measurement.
{"formula": "CrSeS", "space_group": "P6_3mc", "property": "lattice thermal conductivity", "of": {"temperature_K": 300}, "method": {"name": "the phonons' Boltzmann equation with three-phonon, four-phonon and isotope scattering but none by spins, and wave-like tunnelling between branches, on forces from r²SCAN+rVV10", "program": "The DFT code, phono3py 4.13 and FourPhonon 1.3, with our own scripts for the force constants", "known_error": "In our test of r²SCAN+rVV10 near 300 K on 14 crystals of layers or chains, and none of molecules, it was typically a factor of 1.4 from the measured value, and mostly too high. None of those was a metal or a magnet, or held hydrogen."}, "notes": ["Se and S are ordered here on sites with like surroundings, over which a real sample may mix them at random. The conductivity is the ordered model's. Scattering by disorder is left out, so the disordered alloy's may be several times lower, above all where it mixes unlike masses.", "The conductivity is a mean over directions, for the perfect lattice as it is at 0 K, whether or not that survives to this temperature.", "The force constants were fitted to the forces in 32 randomly displaced supercells, with Born charges found by perturbation theory with PBEsol+U, on the crystal as relaxed in that, with a U of 2.8 eV on Cr.", "Across weak bonds the value is the least sure: in three layered crystals, other random supercells moved it by 11 to 24%, and the ratio of the best direction to the worst by up to 37%.", "The strongest bonds set the cubic forces' share, which says little of a loosely held atom.", "The carriers' medians are weighted by the heat that each mode carries, and that of the free path needn't be the product of the other two. These medians follow whichever modes still carry the heat, so more scattering can raise them.", "The carriers' speed along a direction is only its part that way, and the figures that name no direction are of the mean.", "Branches are counted from the lowest at each wavevector.", "The phonons' mesh has 2,205 wavevectors, and a listed mode's share of the heat is that of all its equivalent wavevectors together. The modes nearest Γ also stand for the longer waves that the mesh misses, so their shares, and those of the lowest frequencies, depend on the mesh.", "The grains' walls are taken to scatter every phonon. The values by axis within one grain include tunnelling.", "The heat capacity and the diffusivity too are the vibrations' alone.", "Wavevectors q are in the reciprocal axes of the conventional cell.", "The remaining notes are on the crystal's structure and ground state.", "Without a U, the gap in r²SCAN+rVV10 of a compound with moments on an open d shell can be several times too narrow.", "r²SCAN+rVV10 can choose the wrong magnetic order, or give one to a crystal that really has none."], "caution": "Some of these results are doubtful; see the notes after them.", "values": {"conductivity_W_per_m_K": 30, "conductivity_by_axis_W_per_m_K": {"a": 44, "b": 44, "c": 2.4}, "isotopically_pure_conductivity_W_per_m_K": 32, "conductivity_in_100_nm_grains_W_per_m_K": 14, "conductivity_by_axis_within_one_100_nm_grain_W_per_m_K": {"a": 21, "b": 21, "c": 0.98}, "frequency_below_which_heat_is_carried_in_100_nm_grains_cm-1": {"50%": 88, "90%": 144}, "percent_of_heat_by_the_lowest_three_branches_in_100_nm_grains": 52, "lattice_thermal_diffusivity_mm2_per_s": 15, "isochoric_heat_capacity_MJ_per_m3_K": 1.98, "heat_carriers": {"median_free_path_nm": 110, "median_speed_km_per_s": 2.9, "median_lifetime_ps": 27, "percent_of_heat_capacity_that_carries_half_the_heat": 3.6}, "heat_carriers_along_the_best_direction": {"median_speed_km_per_s": 2.5, "median_lifetime_ps": 26, "percent_of_heat_capacity_that_carries_half_the_heat": 2.3}, "heat_carriers_along_the_worst_direction": {"median_speed_km_per_s": 1.4, "median_lifetime_ps": 60, "percent_of_heat_capacity_that_carries_half_the_heat": 0.16}, "frequency_below_which_heat_is_carried_cm-1": {"50%": 72, "90%": 126}, "percent_of_heat_by_frequency_cm-1": {"0 to 20": 4, "20 to 40": 20, "40 to 60": 15, "60 to 80": 20, "80 to 100": 15, "100 to 120": 14, "120 to 140": 6, "140 to 160": 3, "over 160": 3}, "percent_of_heat_by_branch": {"1": 20, "2": 18, "3": 13, "4": 18, "5": 16, "6": 12, "7 to 18": 3}, "modes_that_carry_the_most_heat": [{"branch": 4, "at": "q = (1/21, 0, 1/5)", "equivalent_wavevectors": 12, "frequency_cm-1": 32, "speed_km_per_s": 5.2, "lifetime_ps": 120, "percent_of_heat": 3.4}, {"branch": 4, "at": "q = (1/21, 0, 0)", "equivalent_wavevectors": 6, "frequency_cm-1": 31, "speed_km_per_s": 5.4, "lifetime_ps": 170, "percent_of_heat": 3.0}, {"branch": 2, "at": "q = (1/21, 0, 0)", "equivalent_wavevectors": 6, "frequency_cm-1": 19, "speed_km_per_s": 3.3, "lifetime_ps": 280, "percent_of_heat": 1.8}, {"branch": 2, "at": "q = (1/21, 0, 1/5)", "equivalent_wavevectors": 12, "frequency_cm-1": 20, "speed_km_per_s": 3.2, "lifetime_ps": 150, "percent_of_heat": 1.8}, {"branch": 5, "at": "q = (1/21, 0, 2/5)", "equivalent_wavevectors": 12, "frequency_cm-1": 35, "speed_km_per_s": 4.1, "lifetime_ps": 68, "percent_of_heat": 1.2}, {"branch": 5, "at": "q = (1/21, 1/21, 1/5)", "equivalent_wavevectors": 12, "frequency_cm-1": 54, "speed_km_per_s": 5.1, "lifetime_ps": 50, "percent_of_heat": 1.2}, {"branch": 5, "at": "q = (2/21, 0, 1/5)", "equivalent_wavevectors": 12, "frequency_cm-1": 62, "speed_km_per_s": 5.0, "lifetime_ps": 43, "percent_of_heat": 0.9}, {"branch": 5, "at": "q = (2/21, 1/21, 1/5)", "equivalent_wavevectors": 24, "frequency_cm-1": 80, "speed_km_per_s": 4.7, "lifetime_ps": 25, "percent_of_heat": 0.9}], "heat_capacity_weighted_anharmonic_linewidth_percent_of_frequency": 0.48, "cubic_forces_at_classical_thermal_displacements_percent_of_harmonic": 16, "four_phonon_percent_of_heat_carrying_phonons_scattering": 4, "tunnelling_percent_of_conductivity": 0}, "structure": {"cell": {"a": 3.214, "c": 12.488}, "sites": [["Cr", "2a", 0, 0, 0], ["Se", "2b", "1/3", "2/3", 0.1298], ["S", "2b", "1/3", "2/3", 0.8878]], "relaxed_in": "r²SCAN+rVV10", "starting_structure": "a calculated one from the Open Quantum Materials Database"}, "ground_state": {"method": "r²SCAN+rVV10", "program": "dft", "energy_above_hull_meV_per_atom": 202, "magnetic_order": "antiferromagnetic", "kind_of_order_is_decided_in_this_method": false}, "notes_on_the_results": {"notes": ["The forces are those of the antiferromagnetic state that was calculated, at 0 K. Its spins then have less symmetry than the crystal, so the fit averages the force constants over their domains, and misses the harmonic forces by 6.5%. Heat that the spins carry is left out, and so is their scattering of phonons. That scattering would lower the lattice's part, above all where the spins are disordered. In our test at 300 K, MnF₂, MnO and MnTe, and NiO and Fe₂O₃ with a U, came out at 0.7 to 1.4 times their measured conductivities, but Cr₂O₃ at 3.4 times.", "The conductivity would be 6% higher without four-phonon scattering, and 17% lower in the relaxation-time approximation.", "Our own correction for the longest sound waves, which phono3py's mesh samples poorly, gives 5% of the conductivity.", "By the fitted force constants, the lowest optical mode at Γ is 24 cm⁻¹, moving the atoms mostly perpendicular to c, with 49% of its kinetic energy on Se, 32% on Cr and 19% on S; and the lowest mode of the waves that double the cell, at A, is 16 cm⁻¹, moving the atoms mostly perpendicular to c, with 49% of its kinetic energy on Se, 32% on Cr and 19% on S. Under 40 cm⁻¹ the fit can be off by tens of cm⁻¹, and can hide a weak instability. A mode can be low because its atoms are heavy, so these shares needn't show which atom is held most loosely.", "A separate calculation of its harmonic spectrum, by frozen waves, found no imaginary mode at its own wavevectors.", "The remaining notes are on the crystal's structure and ground state.", "The magnetic order is undecided, since the states that were compared may fill their orbitals differently.", "In its magnetic order, a distortion strains the crystal by up to 0.6%, which is averaged out in the structure that is given."]}, "run_times": {"this_property": ["Drawing of randomly displaced supercells: 2 s on 4 vCPUs (AMD EPYC).", "r²SCAN+rVV10 single point, 36 runs (spin-polarised): from 67 s (72 atoms, 12 k-points) to 7.2 min (120 atoms, 36 k-points) on 16 vCPUs, summing to 1.7 h.", "PBEsol+U single point, 10 runs (24 atoms, spin-polarised): from 13 s (12 k-points, light settings) to 36 s (24 k-points) on 4 vCPUs (AMD EPYC), summing to 3.8 min.", "PBEsol+U single point (24 atoms, 96 k-points, spin-polarised): 23 s on 16 vCPUs (AMD EPYC).", "PBEsol+U search for the lowest filling of the orbitals, 2 runs (24 atoms, 8 k-points, spin-polarised, light settings): 22 to 24 s each on 4 vCPUs (AMD EPYC).", "PBEsol+U relaxation, 2 runs (24 atoms, spin-polarised): 34 s (80 k-points, 4 steps) and 41 s (48 k-points, 8 steps) on 16 vCPUs (AMD EPYC).", "PBEsol+U single point with band energies, 2 runs (24 atoms, 80 k-points, spin-polarised): 37 s (bands at 28 k-points) and 81 s (bands at 88 k-points) on 16 vCPUs (AMD EPYC).", "PBEsol+U DFPT permittivity and Born charges with their ground state (24 atoms, 80 k-points, 320-point k-mesh for the density and further k-points of its own for the field's response, spin-polarised): 17 min on 32 vCPUs (Intel Xeon).", "phono3py and FourPhonon, phonon Boltzmann transport with three-phonon scattering and randomly sampled four-phonon processes, after a fit of force constants to given forces (6 atoms, 2,205 three-phonon q-points): 3.9 min on 16 vCPUs (Intel Xeon).", "Together these used 38 vCPU-hours."]}}